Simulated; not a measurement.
{"title": "Si in place of Ge, by its depth in H-covered Ge(111)", "sort": "surface segregation", "process": "epitaxy on Ge from the vapour, or its doping, pretreatment or contamination", "equation": "Si (deep) + Ge (shallow) → Si (shallow) + Ge (deep)", "surface": "H-covered Ge(111): unreconstructed. Each dangling bond bears H.", "series": [{"series": "surface segregation, as the face changes (dopant: Si; crystal: Ge; cover: H)", "what_changes": "the face", "here": "(111)"}, {"series": "surface segregation, as the dopant changes (crystal: Ge; face: (111); cover: H)", "what_changes": "the dopant", "here": "Si"}, {"series": "surface segregation, as the crystal changes (dopant: Si; face: (111); cover: H)", "what_changes": "the crystal", "here": "Ge"}], "method": {"slab": "The slab has 12 atomic layers, and was built at the bulk's r²SCAN+rVV10 lattice constants. Its lowest two layers are held, as is the underside's ending of H. The top's reconstruction and cover were chosen, and weren't tested against others. The dopant was relaxed from the lattice's sites. No other form, such as an interstitial, was searched for. For this record DFT relaxed all but the 27 held atoms of the slab's 126 (Ge₁₀₇SiH₁₈), in a periodic cell of 12.00 by 12.00 Å at 120° (1.25 nm²) that is 32.5 Å high.", "dft": "Plane-wave PAW DFT in our DFT code, with a cutoff of 510 eV (around which the plane waves fade out), a 2×2 mesh of k-points shifted from Γ by 0.5 and 0.5 of a step, Gaussian smearing of 0.02 eV and a dipole correction. Structures were converged on r²SCAN+rVV10's own forces, to 0.03 eV/Å unless a doubt says otherwise, by our optimiser, in which a learned potential only chooses the next point. Each energy is then a single point with a search for lower electronic states, magnetic ones included. The values in HSE06-D3(BJ), rev-vdW-DF2 and RPBE are such single points on r²SCAN+rVV10's structures, and not those methods' own minima or saddles. RPBE has no dispersion term, so can put a state that dispersion binds, as it does a large adsorbed molecule, far too high.", "search": "Each slab was relaxed by DFT from the built lattice, with no search for rebuilt forms, so a lower form may exist."}, "known_errors": ["This sort of step missed our check against measurements. Against 6 measured segregation enthalpies on Si(001) and Ge(001), r²SCAN+rVV10 was off by 0.29 eV on average (53% of their mean size), and too low in 4. On the same structures the error was 0.30 eV (53%) in HSE06-D3(BJ), 0.26 eV (47%) in rev-vdW-DF2, 0.28 eV (51%) in RPBE. Of 9 differences over 0.3 eV between those cases, r²SCAN+rVV10 had the right sign in 8, and was off by 0.39 eV (72%) on average. The references are all one laboratory's, from growth that may not have reached equilibrium, and no compound was checked.", "On our structures, mostly of non-metals, VASP's single points repeated 133 of r²SCAN+rVV10's barriers to 0.008 eV on average (1% of their mean size), and 159 reaction energies to 0.012 eV (1%). A finer k-mesh moved such values by under 0.01 eV on average (under 1%), and by 0.17 eV at most.", "Segregation energies can depend more on the k-mesh than that average, where the dopant gives a carrier. A dopant can also give its carrier to the surface's own states, and its energy then needn't have levelled off by the deep reference's layer.", "Energies are electronic ones, extrapolated to no smearing, with no zero-point, thermal or entropy terms and no spin–orbit coupling. They hold for this slab and coverage, and the slab's size wasn't varied for this case."], "values": [{"quantity": "segregation energy to the top atomic layer", "definition": "The neutral slab's energy with the Si atom there, less that with it in the eighth atomic layer, so it's negative where the shallower site is favoured. There is one Si atom to 125 Å² of the face, so neither state is the dilute bulk's. In a covered site the Si atom starts bonded to that site's H.", "eV": {"r²SCAN+rVV10": -0.15, "HSE06-D3(BJ)": -0.15, "rev-vdW-DF2": -0.16, "RPBE": -0.15}, "agreement": "The slab's 3 methods with dispersion agree on the sign, and span 0.01 eV, or 7% of r²SCAN+rVV10's value. RPBE, without dispersion, has the same sign as r²SCAN+rVV10."}, {"quantity": "segregation energy to the second atomic layer", "definition": "As for the value before, at this site.", "eV": {"r²SCAN+rVV10": -0.02, "HSE06-D3(BJ)": -0.02, "rev-vdW-DF2": -0.02, "RPBE": -0.02}, "agreement": "The slab's 3 methods with dispersion agree on the sign, and span 0.00 eV."}, {"quantity": "segregation energy to the third atomic layer", "definition": "As for the value before, at this site.", "eV": {"r²SCAN+rVV10": -0.01, "HSE06-D3(BJ)": -0.01, "rev-vdW-DF2": -0.01, "RPBE": -0.01}, "agreement": "The slab's 3 methods with dispersion agree on the sign, and span 0.00 eV."}, {"quantity": "segregation energy to the fourth atomic layer", "definition": "As for the value before, at this site.", "eV": {"r²SCAN+rVV10": 0.0, "HSE06-D3(BJ)": 0.0, "rev-vdW-DF2": 0.0, "RPBE": 0.0}, "agreement": "The slab's 3 methods with dispersion span 0.00 eV."}], "states": {"about": "All of these are r²SCAN+rVV10's, unless a key names another method. An atom's number is its place in the cell, and a bonded neighbour is any atom within about 1.3 times the sum of the covalent radii, which at a saddle can be a mere contact. Bader's charges are left out where their basins were doubtful, and on a slab with covalent bonds between like atoms, where their signs can mislead. Löwdin's are on another scale, and are too positive by the electrons that their orbitals miss, as their mean shows. A slab's gap and edges are those of the whole thin slab at its k-points, surface states and underside included, so they aren't the material's own. Those points omit Γ, so they can overstate even the slab's gap, and serve only to compare states. The dipole is the whole cell's, and is positive where its positive end is on top.", "each": [{"state": "Si in the top atomic layer", "formula": "Ge₁₀₇SiH₁₈", "forms_relaxed_by_dft": 1, "bonded_neighbours_Å": {"Si5": "H125 1.50, Ge18 2.40, Ge14 2.40, Ge17 2.40"}, "loewdin_charges_e": {"Si5": 0.22, "mean of all atoms": 0.03}, "gap_eV": {"r²SCAN+rVV10": 1.12, "HSE06-D3(BJ)": 1.46}, "band_edges_from_the_vacuum_eV": {"r²SCAN+rVV10": {"highest_filled": -4.55, "lowest_empty": -3.44}, "HSE06-D3(BJ)": {"highest_filled": -4.71, "lowest_empty": -3.25}}, "dipole_e_Å": 0.01, "positions_Å": "Si5 2.02 5.76 24.61; Ge14 2.02 3.48 23.85; Ge17 0.05 6.90 23.85; Ge18 3.99 6.90 23.85; H125 2.02 5.76 26.10"}, {"state": "Si in the second atomic layer", "formula": "Ge₁₀₇SiH₁₈", "forms_relaxed_by_dft": 1, "bonded_neighbours_Å": {"Si14": "Ge23 2.40, Ge1 2.40, Ge5 2.40, Ge2 2.40"}, "loewdin_charges_e": {"Si14": 0.13, "mean of all atoms": 0.03}, "gap_eV": {"r²SCAN+rVV10": 1.11, "HSE06-D3(BJ)": 1.46}, "band_edges_from_the_vacuum_eV": {"r²SCAN+rVV10": {"highest_filled": -4.56, "lowest_empty": -3.44}, "HSE06-D3(BJ)": {"highest_filled": -4.72, "lowest_empty": -3.26}}, "dipole_e_Å": 0.01, "positions_Å": "Ge1 0.06 2.32 24.61; Ge2 3.98 2.32 24.61; Ge5 2.02 5.72 24.61; Si14 2.02 3.45 23.82; Ge23 2.02 3.45 21.43"}, {"state": "Si in the third atomic layer", "formula": "Ge₁₀₇SiH₁₈", "forms_relaxed_by_dft": 1, "bonded_neighbours_Å": {"Si23": "Ge14 2.39, Ge28 2.41, Ge32 2.41, Ge31 2.41"}, "loewdin_charges_e": {"Si23": 0.13, "mean of all atoms": 0.03}, "gap_eV": {"r²SCAN+rVV10": 1.12, "HSE06-D3(BJ)": 1.46}, "band_edges_from_the_vacuum_eV": {"r²SCAN+rVV10": {"highest_filled": -4.56, "lowest_empty": -3.44}, "HSE06-D3(BJ)": {"highest_filled": -4.72, "lowest_empty": -3.26}}, "dipole_e_Å": 0.01, "positions_Å": "Ge14 2.02 3.45 23.78; Si23 2.02 3.45 21.39; Ge28 2.02 1.18 20.60; Ge31 0.04 4.59 20.60; Ge32 3.99 4.60 20.60"}, {"state": "Si in the fourth atomic layer", "formula": "Ge₁₀₇SiH₁₈", "forms_relaxed_by_dft": 1, "bonded_neighbours_Å": {"Si31": "Ge40 2.41, Ge26 2.41, Ge22 2.41, Ge23 2.41"}, "loewdin_charges_e": {"Si31": 0.14, "mean of all atoms": 0.03}, "gap_eV": {"r²SCAN+rVV10": 1.12, "HSE06-D3(BJ)": 1.46}, "band_edges_from_the_vacuum_eV": {"r²SCAN+rVV10": {"highest_filled": -4.56, "lowest_empty": -3.44}, "HSE06-D3(BJ)": {"highest_filled": -4.72, "lowest_empty": -3.26}}, "dipole_e_Å": 0.01, "positions_Å": "Ge22 -1.95 3.47 21.39; Ge23 1.99 3.47 21.39; Ge26 0.02 6.88 21.39; Si31 0.01 4.61 20.58; Ge40 0.01 4.61 18.18"}, {"state": "Si in the eighth atomic layer", "formula": "Ge₁₀₇SiH₁₈", "forms_relaxed_by_dft": 1, "bonded_neighbours_Å": {"Si68": "Ge77 2.41, Ge59 2.41, Ge55 2.41, Ge56 2.41"}, "loewdin_charges_e": {"Si68": 0.14, "mean of all atoms": 0.03}, "gap_eV": {"r²SCAN+rVV10": 1.13, "HSE06-D3(BJ)": 1.46}, "band_edges_from_the_vacuum_eV": {"r²SCAN+rVV10": {"highest_filled": -4.57, "lowest_empty": -3.44}, "HSE06-D3(BJ)": {"highest_filled": -4.72, "lowest_empty": -3.26}}, "dipole_e_Å": 0.01, "positions_Å": "Ge55 0.04 2.32 14.86; Ge56 3.98 2.32 14.86; Ge59 2.01 5.73 14.86; Si68 2.01 3.46 14.05; Ge77 2.00 3.46 11.64"}]}, "run_times": ["r²SCAN+rVV10 relaxation in our DFT code, with the learned potential PET-MAD choosing the steps, 5 runs (126 atoms): 105 to 232 s each on 16 vCPUs (AMD EPYC, AMD EPYC 9755, Intel Xeon).", "r²SCAN+rVV10 single point in our DFT code, with a search for lower electronic states, 5 runs (126 atoms): 239 to 501 s each on 16 vCPUs (AMD EPYC, Intel Xeon, Intel Xeon 6975P-C).", "rev-vdW-DF2 single point in our DFT code, with a search for lower electronic states, 5 runs (126 atoms): 263 to 590 s each on 16 vCPUs (AMD EPYC, AMD EPYC 9755, Intel Xeon).", "RPBE single point in our DFT code, with a search for lower electronic states, 5 runs (126 atoms): 265 to 704 s each on 16 vCPUs (AMD EPYC, AMD EPYC 9755, Intel Xeon).", "HSE06-D3(BJ) single point in our DFT code, with a search for lower electronic states, 5 runs (126 atoms): 1,717 to 2,147 s each on 32 vCPUs (AMD EPYC 9755)."]}